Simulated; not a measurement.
{"formula": "TlBiS2", "space_group": "R-3m", "property": "the gap in a hybrid made for molecules, with unscreened exchange at long range", "method": {"name": "a long-range corrected hybrid, starting from the crystal as relaxed in r²SCAN+rVV10", "program": "dft", "settings": {"hybrid": "CAM-B3LYP"}, "run_in": "CAM-B3LYP", "as_run": ["The DFT code calculated the crystal as relaxed in r²SCAN+rVV10, with no atom moved, in CAM-B3LYP, which has 19% exact exchange at short range and 65% at long range, with parameters fitted to molecules."], "in_general": "CAM-B3LYP (Yanai et al., 2004) and LC-ωPBE (Vydrov and Scuseria, 2006) lack a crystal's screening. Spin–orbit coupling and zero-point motion are left out. Allowing for those, in our tests CAM-B3LYP's gaps were 1 to 3 eV too wide in semiconductors and main-group oxides, and LC-ωPBE's 4 to 5, reaching 5 and 7 with partly filled d shells. CAM-B3LYP was within about 1 eV in alkali halides and alkaline-earth fluorides. The DFT code gives the levels and the moments. Our own scripts find the band edges, taking levels between the k-mesh's points from a like hybrid of shorter range.", "caveats": ["Spin–orbit coupling, which is left out, may narrow this gap. In our tests on 266 insulators with bismuth, pooled over methods from PBE and r²SCAN to hybrids and G₀W₀, it took 0.45 eV off the gap in the median, and up to 1.7."]}, "notes": ["The DFT code calculated the crystal as relaxed in r²SCAN+rVV10, with no atom moved, in CAM-B3LYP, which has 19% exact exchange at short range and 65% at long range, with parameters fitted to molecules."], "values": {"band_gap_by_CAM-B3LYP_in_eV": 3.1}, "structure": {"cell": {"a": 4.095, "c": 22.098}, "sites": [["Tl", "3a", 0, 0, 0], ["Bi", "3b", 0, 0, 0.5], ["S", "6c", 0, 0, 0.2376]], "relaxed_in": "r²SCAN+rVV10", "starting_structure": "a measured one from the Crystallography Open Database"}, "notes_on_the_results": {"notes": ["Band gap (CAM-B3LYP): 3.10 eV, direct, at Γ. Spin–orbit coupling, which is left out, may narrow this gap. In our tests on 266 insulators with bismuth, pooled over methods from PBE and r²SCAN to hybrids and G₀W₀, it took 0.45 eV off the gap in the median, and up to 1.7. r²SCAN+rVV10's own gap is 0.60 eV, and direct."]}, "run_times": {"this_calculation": ["CAM-B3LYP single point (4 atoms, 196 k-points): 23 s on 16 vCPUs (Intel Xeon).", "The DFT code, double-range-separated hybrid single point with band energies (4 atoms, 196 k-points, bands at 1 k-point): 19 s on 16 vCPUs (AMD EPYC).", "Together these used 11 vCPU-minutes."]}}